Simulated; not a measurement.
{"formula": "FeNiCu2", "space_group": "P4mm", "property": "magnetic moments under pressure", "method": {"name": "r²SCAN, from cells of slightly less and more volume with the shape and atoms relaxed, at 0 K", "program": "dft", "known_error": "In our tests of r²SCAN on three strongly magnetic metals, the net moment's fall with pressure was within 12% of the measured one in two of them, but three times too small in YFe₂, and in 29 crystals whose d ln m/d ln V was 1 or more, another meta-GGA found no magnetic order in half, and typically differed by a factor of two in the rest."}, "notes": ["The remaining notes are on the crystal's structure and ground state.", "r²SCAN puts the magnetic metals Cr, Fe and Co too low in energy beside many of their compounds, so one that has been made can seem unstable, most of all where that element is among its competing phases.", "r²SCAN can give a metal moments that are too large, or that the real one lacks, and can choose the wrong order."], "structure": {"cell": {"a": 2.525, "c": 7.123}, "sites": [["Fe", "1a", 0, 0, 0], ["Ni", "1b", 0.5, 0.5, 0.2412], ["Cu", "1a", 0, 0, 0.4868], ["Cu", "1b", 0.5, 0.5, 0.7378]], "relaxed_in": "r²SCAN", "starting_structure": "a calculated one from the Alexandria database"}, "values": {"log_moment_slope_with_log_volume": 0.51, "hydrostatic_bulk_modulus_GPa": 174}, "ground_state": {"method": "r²SCAN", "program": "dft", "energy_above_hull_meV_per_atom": 79, "magnetic_order": "ferromagnetic"}, "notes_on_the_results": {"notes": ["With 2% less and more volume (steps of 0.02 in ln V), and the shape and atoms relaxed, in the same magnetic order, the pressure changes by +3.64 and −3.31 GPa, which is a bulk modulus of 174 GPa. Each 1% of volume changes a by 0.33% and c by 0.34%.", "The integral of the spin density's size, which is 1.02 μB per atom, changes by −1.07% when squeezed and by +0.98% when stretched, so d ln m/d ln V is 0.51. The net moment changes by −0.033 and +0.029 μB per formula unit."]}, "run_times": {"this_property": ["r²SCAN relaxation in a fixed cell, 5 runs (4 atoms, 4,732 k-points, spin-polarised): from 31 s (1 step) to 69 s (4 steps) on 16 vCPUs (Intel Xeon), summing to 4.1 min."]}}